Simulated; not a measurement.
{"formula": "VO2", "space_group": "Pnma", "property": "effective masses", "method": {"name": "HSE06 without spin–orbit coupling or phonons, as the bare bands' conductivity masses, averaged over each edge's carriers at 300 K", "program": "dft", "known_error": "We have no test on magnets, and in our tests on 15 crystals without moments and with gaps over 1 eV, HSE06's electron masses were typically 10% from the measured ones, while holes' are less sure."}, "notes": ["HSE06 can hold up moments and open a false gap in a compound that is really a metal, as many with one d electron or a mixed valence are.", "Coordinates of k are in the reciprocal axes of the conventional cell.", "The remaining notes are on the crystal's structure and ground state.", "A real form can lie above another if it is made at high pressure or temperature. DFT can also misrank two forms, as r²SCAN puts rutile above anatase, and hcp Co above bcc.", "r²SCAN+U can choose the wrong magnetic order, or give one to a crystal that really has none.", "A U can give moments to a compound with one d electron that really has none, as it does the metal SrVO₃, and VO₂, whose ions really pair."], "caution": "The crystal's structure or ground state is in some doubt; see the notes after the results.", "structure": {"cell": {"a": 9.379, "b": 2.85, "c": 4.795}, "sites": [["V", "4c", 0.1368, 0.25, 0.0766], ["O", "4c", 0.2691, 0.25, 0.3663], ["O", "4c", 0.4735, 0.25, 0.7109]], "relaxed_in": "r²SCAN+U (U = 1 eV on V)", "starting_structure": "a measured one from the Crystallography Open Database"}, "values": {"electron_mass_mₑ": 1.0, "electron_mass_in_the_lightest_direction_mₑ": 0.7, "electron_mass_in_the_heaviest_direction_mₑ": 1.8, "electron_density_of_states_mass_mₑ": 0.65, "effective_density_of_conduction_states_at_300_K_per_cm3": 1.3e+19, "hole_mass_mₑ": 0.9, "hole_mass_in_the_lightest_direction_mₑ": 0.4, "hole_mass_in_the_heaviest_direction_mₑ": 3.0, "hole_density_of_states_mass_mₑ": 0.82, "effective_density_of_valence_states_at_300_K_per_cm3": 1.8e+19}, "ground_state": {"method": "r²SCAN+U", "program": "dft", "energy_above_hull_meV_per_atom": 75, "magnetic_order": "ferromagnetic"}, "notes_on_the_results": {"notes": ["Electrons at 300 K, from the DFT code's levels in HSE06, without spin–orbit coupling, which isn't set up here for magnets. The sums are on a k-mesh of 5,440 points, which is filled where there are carriers. HSE06's levels were found at 81 distinct points, and give a gap of 1.08 eV. The electrons lie in one valley at Γ.", "Over all their valleys, the conductivity mass is 0.70 mₑ along b, 1.06 along a and 1.83 along c, with a harmonic mean of 1.02. The density-of-states mass is 0.65 mₑ, and so the complexity factor is 0.5, which is that mass over the conductivity mass's harmonic mean in all three directions, both unrounded, to the power 3/2. Among the calculated states within 0.1 eV of the edge, the next band of its spin lies at least 0.37 eV higher at the same wavevector.", "The electrons' edge is of the majority spin. The density-of-states mass is that of one band with both spins which would hold as many carriers. The masses are averaged over any magnetic domains, with the moments held in their order, which a real crystal may have lost at 300 K.", "Holes at 300 K, from the DFT code's levels in HSE06, without spin–orbit coupling, which isn't set up here for magnets. The sums are on a k-mesh of 3,680 points, which is filled where there are carriers. HSE06's levels were found at 295 distinct points, and give a gap of 1.08 eV. Of the holes, 94% lie in one valley at Γ and 6% in two valleys near k = (0, 0.47, 0), 0.13 eV further from the gap.", "Over all their valleys, the conductivity mass is 0.40 mₑ along b, 1.90 along a and 3.00 along c, with a harmonic mean of 0.90. The density-of-states mass is 0.82 mₑ, and so the complexity factor is 0.9, which is that mass over the conductivity mass's harmonic mean in all three directions, both unrounded, to the power 3/2. Among the calculated states within 0.1 eV of the edge and the valleys within 0.2 eV, the next band of its spin lies at least 0.05 eV lower at the same wavevector.", "HSE06 can misplace one valley against another by 0.1 eV. The assured values, the least that are left with any one moved that far, though none beyond 0.2 eV is moved towards the edge, are 0.78 mₑ for the density-of-states mass and 0.9 for the complexity factor. With such a move either way, of the farther valleys too, or with none, the conductivity mass is estimated at 0.38 to 0.96 mₑ in whichever direction is then lightest, and 2.90 to 5.05 in the heaviest.", "The holes' edge is of the majority spin. The density-of-states mass is that of one band with both spins which would hold as many carriers. The masses are averaged over any magnetic domains, with the moments held in their order, which a real crystal may have lost at 300 K.", "The remaining notes are on the crystal's structure and ground state.", "Started from a learned potential's guess instead, DFT relaxes the crystal into another form, with space group Pnma and 10.74 Å³ per atom, which is 27 meV per atom lower.", "The crystal lies 75 meV per atom above another structure of this formula, one from the Materials Project in space group Pbca.", "The crystal comes out as a metal with its U, which suits insulators: a U favours moments, and an order of charges or orbitals that would open a gap can be missed."]}, "run_times": {"this_property": ["HSE06 single point with band energies, 39 runs (12 atoms, 150 k-points, spin-polarised): from 84 s (bands at 1 k-point) to 13 min (bands at 13 k-points) on 16 vCPUs, summing to 3.2 h."]}}